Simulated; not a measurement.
{"material": "Sc2Ni2Sn", "space_group": "P4/mbm (127)", "method": "Plane-wave PAW DFT in our DFT code, on a perfect, fully ordered crystal, which may really be disordered, or stable only at another pressure or temperature. The main method, r²SCAN, relaxed it at 0 K within its space group, and searched its primitive cell for a lower electronic or magnetic state. Its Fermi surface is in r²SCAN, PBEsol, LAK (the meta-GGA of Lebeda, Aschebrock and Kümmel), HSE06 and r²SCAN with spin–orbit coupling, all from that structure and any moments, with no further search. Spin–orbit coupling is left out unless it's named. The interpolated bands were cut into sheets at a row of energies, for a thermal mean at 295 K, and Chambers's formula was summed over the electrons' semiclassical orbits on them, without magnetic breakdown. Except in any section on phonons, the scattering isn't calculated. Every state is assumed to have either the same mean free path λ or the same relaxation time, whose size then cancels from the weak-field Hall coefficient. In r²SCAN, HSE06 and r²SCAN with spin–orbit coupling the sheets are the program's coarser ones, since the run with the usual ones failed. The Hall tensors for assumed scattering in r²SCAN, HSE06 and r²SCAN with spin–orbit coupling, at 295 K, and any bands' parts of them, come instead from further runs, in which our own code summed the weak-field limit of Chambers's formula over the sheets' triangles, with no orbits. Those sheets were cut at the usual accuracy, though in HSE06 and r²SCAN with spin–orbit coupling without the program's optional refinement.", "definitions": "The Hall tensor R is that of E = (R B) × J, and is negative for electrons. Its mean is a third of its trace. The Hall density is 1/|eR|, from that mean, and counts the carriers only for a single round pocket. ρλ is the resistivity times an equal path, and its mean is that of the mean conductivity. The Hall mobility is the size of the mean R over the mean resistivity, so in an anisotropic metal it mixes directions. It's left out where the anisotropy is extreme, or puts it above the mobility for every choice of axes. The ballistic conductance is per area of the named plane. x lies along a, y in the plane of a and b, and z at right angles to both.", "tests": "Our tests, as shares of a Hall tensor's largest component (or of 0.5e-10 m³/C, if that is more), for assumed scattering: in the main method, finer meshes and sheets moved about 4,000 metals' tensors at 0 K by a median 0.3%, about one in 100 by over 10%, and the worst by 56%. Our own sum over the triangles stands in for the orbits where the usual sheets failed, where ρλ differs over tenfold between directions, or where the tensors at 0 and 295 K lie very far apart. In PBEsol, VASP with BoltzTraP2 repeated 131 cells of up to 8 atoms within a median 2.5% for equal paths and 5% for equal times, though a tenth were over about 20% off, and the worst 73%. The finer settings moved the mean transverse magnetoresistance at 100 T nm by a median 0.3% of itself and up to 20%, where it's over 0.001%. HSE06's k-mesh is twice as coarse as the others', and neither it nor the phonons' meshes were tested.", "lab_check": "Our Hall coefficients missed their lab check, which was fixed beforehand for equal paths. In 15 nonmagnetic compounds at room temperature, two of them silicides and none an aluminide, the main method's differed from the measured ones by a median 59%, with one sign wrong, and 5 of 14 elements' signs were wrong too. For equal times the compounds' differed by 57%, with no sign wrong. With the phonons' own scattering they differed by 39%, with no sign wrong, in the 14 that gave a value. Most of the measurements are of films or were read off figures, and three doubtful ones were left out. Other studies of three of our worst misses, which we looked for only afterwards, differ from those used by up to tenfold and lie nearer to ours, so these figures may overstate our errors up to twofold.", "series": ["Crystals in P4/mbm with 4 Ni, 2 Sn and 4 X in the primitive cell: Hall coefficients"], "doubts": ["Some of these results are doubtful; see the notes after them."], "with_the_phonons'_scattering": "Its phonons weren't calculated, so its stability is unchecked too.", "Hall_coefficient_at_295_K_for_assumed_scattering_1e-10_m3_C": {"r²SCAN": {"equal_mean_free_paths": {"field along a": -0.333, "field along c": -5.12, "mean": -1.93}, "equal_relaxation_times": {"field along a": 1.79, "field along c": -2.35, "mean": 0.407}}, "PBEsol": {"equal_mean_free_paths": {"field along a": -0.078, "field along c": -2.45, "mean": -0.87}, "equal_relaxation_times": {"field along a": 1.75, "field along c": -0.93, "mean": 0.856}}, "LAK": {"equal_mean_free_paths": {"field along a": -0.284, "field along c": -7.29, "mean": -2.62}, "equal_relaxation_times": {"field along a": 1.83, "field along c": -3.54, "mean": 0.041}}, "HSE06": {"equal_mean_free_paths": {"field along a": -0.684, "field along c": -10.2, "mean": -3.84}, "equal_relaxation_times": {"field along a": 1.96, "field along c": -5.57, "mean": -0.545}}, "r²SCAN with spin–orbit coupling": {"equal_mean_free_paths": {"field along a": -0.303, "field along c": -5.43, "mean": -2.01}, "equal_relaxation_times": {"field along a": 1.79, "field along c": -2.83, "mean": 0.251}}}, "its_mean_for_equal_paths": {"sign": "All 5 methods with a value have it negative, though they share that assumption.", "range_across_methods_1e-10_m3_C": 2.97, "as_percent_of_their_mean_size": 130.0, "equal_times_give_the_opposite_sign_in": ["r²SCAN", "PBEsol", "r²SCAN with spin–orbit coupling"]}, "from_that_mean": {"LAK": {"sign": "as of electrons", "Hall_density_1e22_per_cm3": 2.38, "Hall_density_per_atom": 0.401, "Hall_mobility_for_each_nm_of_path_cm2_V_s": 2.13}, "HSE06": {"sign": "as of electrons", "Hall_density_1e22_per_cm3": 1.62, "Hall_density_per_atom": 0.273, "Hall_mobility_for_each_nm_of_path_cm2_V_s": 2.79}}, "by_band_in_r²SCAN_for_equal_paths": {"about": "The bands near the Fermi level, upwards in energy, but for those with next to no part. Two that a screw axis sticks together on a face of the zone count as one.", "bands": [{"percent_of_the_conductivity": 52.2, "part_of_the_mean_Hall_coefficient_1e-10_m3_C": -0.134}, {"percent_of_the_conductivity": 30.9, "part_of_the_mean_Hall_coefficient_1e-10_m3_C": -0.632}, {"percent_of_the_conductivity": 16.8, "part_of_the_mean_Hall_coefficient_1e-10_m3_C": -1.16}]}, "magnetoresistance": {"about": "The rise of the resistivity in a field, in % and to no finer than 0.001, for equal paths. It depends only on the field times the path. A mean is over fields and currents along x, y and z. These values have no lab check.", "transverse_mean": {"r²SCAN": {"100 T nm": 1.0, "1000 T nm": 30.0}, "PBEsol": {"100 T nm": 0.99, "1000 T nm": 28.0}, "LAK": {"100 T nm": 1.0, "1000 T nm": 29.0}, "HSE06": {"100 T nm": 0.99, "1000 T nm": 28.0}, "r²SCAN with spin–orbit coupling": {"100 T nm": 1.8, "1000 T nm": 35.0}}, "longitudinal_mean": {"r²SCAN": {"100 T nm": 0.37, "1000 T nm": 6.5}, "PBEsol": {"100 T nm": 0.39, "1000 T nm": 6.9}, "LAK": {"100 T nm": 0.34, "1000 T nm": 6.0}, "HSE06": {"100 T nm": 0.3, "1000 T nm": 5.4}, "r²SCAN with spin–orbit coupling": {"100 T nm": 0.31, "1000 T nm": 5.4}}, "in_r²SCAN_at_100_T_nm": {"field along x": {"current along x": 0.5, "current along y": 1.3, "current along z": 0.63}, "field along y": {"current along x": 1.3, "current along y": 0.5, "current along z": 0.63}, "field along z": {"current along x": 1.1, "current along y": 1.1, "current along z": 0.1}}}, "Fermi_surface": {"r²SCAN": {"rho_lambda_1e-16_ohm_m2": {"along a": 18.4, "along c": 7.53, "mean": 12.4}, "mean_speed_1e5_m_s": 4.75, "ballistic_conductance_1e15_S_m2": {"(001)": 0.767, "(100)": 0.44, "(110)": 0.419, "(101)": 0.761, "(111)": 0.739}}, "PBEsol": {"rho_lambda_1e-16_ohm_m2": {"along a": 17.4, "along c": 7.73, "mean": 12.3}, "mean_speed_1e5_m_s": 4.46, "ballistic_conductance_1e15_S_m2": {"(001)": 0.752, "(100)": 0.453, "(110)": 0.441, "(101)": 0.752, "(111)": 0.736}}, "LAK": {"rho_lambda_1e-16_ohm_m2": {"along a": 19.7, "along c": 7.04, "mean": 12.3}, "mean_speed_1e5_m_s": 4.83, "ballistic_conductance_1e15_S_m2": {"(001)": 0.811, "(100)": 0.425, "(110)": 0.397, "(101)": 0.794, "(111)": 0.763}}, "HSE06": {"rho_lambda_1e-16_ohm_m2": {"along a": 20.5, "along c": 8.3, "mean": 13.8}, "mean_speed_1e5_m_s": 5.98, "ballistic_conductance_1e15_S_m2": {"(001)": 0.693, "(100)": 0.404, "(110)": 0.366, "(101)": 0.691, "(111)": 0.664}}, "r²SCAN with spin–orbit coupling": {"rho_lambda_1e-16_ohm_m2": {"along a": 18.6, "along c": 7.52, "mean": 12.5}, "mean_speed_1e5_m_s": 4.7, "ballistic_conductance_1e15_S_m2": {"(001)": 0.766, "(100)": 0.432, "(110)": 0.413, "(101)": 0.759, "(111)": 0.737}}}, "at_0_K": {"Hall_coefficient_1e-10_m3_C": {"r²SCAN": {"equal_mean_free_paths": {"field along a": -0.38, "field along c": -4.42, "mean": -1.73}, "equal_relaxation_times": {"field along a": 1.71, "field along c": -2.12, "mean": 0.434}}}, "largest_change_of_a_component_with_finer_meshes_and_sheets_in_r²SCAN": {"equal_mean_free_paths": {"1e-10_m3_C": 0.016, "percent_of_the_largest_component": 0.4}, "equal_relaxation_times": {"1e-10_m3_C": 0.018, "percent_of_the_largest_component": 0.8}}}, "copper_calculated_likewise": {"Hall_coefficient_at_295_K_1e-10_m3_C": {"with_the_phonons'_scattering": {"r²SCAN": -0.399, "PBEsol": -0.389, "RPBE": -0.477}, "equal_mean_free_paths": {"r²SCAN": -0.357, "PBEsol": -0.358, "LAK": -0.35, "HSE06": -0.375}, "equal_relaxation_times": {"r²SCAN": -0.452, "PBEsol": -0.453, "LAK": -0.444, "HSE06": -0.472}}, "transverse_magnetoresistance_at_100_T_nm_percent": {"r²SCAN": 0.027, "PBEsol": 0.027, "LAK": 0.027, "HSE06": 0.028}}, "structure_in_r²SCAN": {"conventional_cell": {"lengths_A": [7.08, 7.08, 3.3563], "angles_deg": [90.0, 90.0, 90.0]}, "primitive_vectors_A": [[7.08, 0.0, 0.0], [0.0, 7.08, 0.0], [0.0, 0.0, 3.3563]], "fractional_sites": [["Sc", 0.1692, 0.6692, 0.0], ["Sc", 0.8308, 0.3308, 0.0], ["Sc", 0.3308, 0.1692, 0.0], ["Sc", 0.6692, 0.8308, 0.0], ["Ni", 0.3762, 0.8762, 0.5], ["Ni", 0.6238, 0.1238, 0.5], ["Ni", 0.1238, 0.3762, 0.5], ["Ni", 0.8762, 0.6238, 0.5], ["Sn", 0.0, 0.0, 0.5], ["Sn", 0.5, 0.5, 0.5]]}, "notes_on_the_results": {"doubts": ["In HSE06 the program warned of a possible lower state, with a gap or unpaired spins, though true metals can get that warning too. None was searched for.", "The mean Hall coefficient's sign depends on the scattering: r²SCAN's for equal paths is the opposite of that for equal times, and so may be wrong.", "In r²SCAN its ρλ differs 2.4-fold between directions, so a polycrystal's Hall coefficient can lie far from this mean."]}, "run_times": ["r²SCAN relaxation of the crystal, with a search for lower electronic states, in our DFT code (10 atoms): 158 s on 32 vCPUs (Intel Xeon).", "r²SCAN Fermi sheets at 295 K, with their orbits in a magnetic field, in our DFT code, in which at least one calculation stopped for want of memory: 216 s on 16 vCPUs (Intel Xeon).", "r²SCAN Fermi sheets at 295 K, with their orbits in a magnetic field, in our DFT code (10 atoms): 38 s on 16 vCPUs (Intel Xeon).", "r²SCAN Fermi sheets at 0 K, with their orbits in a magnetic field, in our DFT code, 2 runs (10 atoms): 19 to 57 s each on 16 vCPUs (AMD EPYC, Intel Xeon).", "PBEsol Fermi sheets at 295 K, with their orbits in a magnetic field, in our DFT code (10 atoms): 205 s on 16 vCPUs (AMD EPYC).", "LAK Fermi sheets at 295 K, with their orbits in a magnetic field, in our DFT code (10 atoms): 195 s on 16 vCPUs (Intel Xeon).", "HSE06 Fermi sheets at 295 K, with their orbits in a magnetic field, in our DFT code, in which at least one calculation stopped for want of memory: 147 s on 16 vCPUs (Intel Xeon).", "HSE06 Fermi sheets at 295 K, with their orbits in a magnetic field, in our DFT code (10 atoms): 38 s on 16 vCPUs (AMD EPYC).", "r²SCAN with spin–orbit coupling Fermi sheets at 295 K, with their orbits in a magnetic field, in our DFT code, in which at least one calculation stopped for want of memory: 287 s on 16 vCPUs (Intel Xeon).", "r²SCAN with spin–orbit coupling Fermi sheets at 295 K, with their orbits in a magnetic field, in our DFT code (10 atoms): 141 s on 16 vCPUs (Intel Xeon).", "r²SCAN Fermi sheets at 295 K, for the sum over their triangles, in our DFT code (10 atoms): 167 s on 16 vCPUs (Intel Xeon).", "HSE06 Fermi sheets at 295 K, for the sum over their triangles, in our DFT code (10 atoms): 79 s on 16 vCPUs (Intel Xeon).", "r²SCAN with spin–orbit coupling Fermi sheets at 295 K, for the sum over their triangles, in our DFT code (10 atoms): 104 s on 16 vCPUs (AMD EPYC)."]}